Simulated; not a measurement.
{"formula": "Cu3N", "space_group": "Pm-3m", "property": "an insulator's quasiparticle gap, with spin–orbit coupling", "method": {"name": "G₀W₀ with spin–orbit coupling, starting from the crystal as relaxed in r²SCAN", "program": "dft", "run_in": "G₀W₀ with spin–orbit coupling", "as_run": ["G₀W₀ from r²SCAN, by the DFT code, on the structure that r²SCAN relaxed in the DFT code, with the screening's full dependence on frequency and without phonons. Each band edge is then moved as spin–orbit coupling moves it in r²SCAN."], "by_quantity": ["band gap, least direct gap: G₀W₀ from r²SCAN, plus r²SCAN's shift by spin–orbit coupling"], "in_general": "One step of many-body perturbation theory corrects the band edges, usually r²SCAN's. With elements beyond Ni, each then moves as spin–orbit coupling moves it in r²SCAN. Excitons and phonons are left out. On 23 heavy-atom crystals it missed measured gaps by 0.2 eV on average and 0.9 at worst, mostly too wide. Beyond those, CsF's was 0.8 too narrow. Those tests extrapolated the basis, where this calculation takes the DFT code's correction for it, and their errors needn't hold where compact d or f levels form a band edge. The DFT code calculates the quasiparticle levels, and r²SCAN's with and without the coupling. Our own scripts extrapolate the first in k-points, apply the DFT code's correction for the incomplete basis, interpolate them onto the crystal's denser bands, and add the coupling's effect.", "caveats": ["No parameter was fitted to measurement, but r²SCAN is G₀W₀'s usual start here because it came nearest to measured gaps in tests, which may have included this crystal."]}, "notes": ["G₀W₀ from r²SCAN, by the DFT code, on the structure that r²SCAN relaxed in the DFT code, with the screening's full dependence on frequency and without phonons. Each band edge is then moved as spin–orbit coupling moves it in r²SCAN."], "caution": "Some of these results are doubtful; see the notes after them.", "values": {"band_gap_by_G₀W₀_plus_r²SCAN's_shift_by_spin–orbit_coupling_in_eV": 0.68, "least_direct_gap_by_G₀W₀_plus_r²SCAN's_shift_by_spin–orbit_coupling_in_eV": 1.4, "excess_of_the_least_direct_gap_over_the_band_gap_by_G₀W₀_plus_r²SCAN's_shift_by_spin–orbit_coupling_in_eV": 0.72}, "structure": {"cell": {"a": 3.788}, "sites": [["Cu", "3c", 0, 0.5, 0.5], ["N", "1b", 0.5, 0.5, 0.5]], "relaxed_in": "r²SCAN", "starting_structure": "a measured one from the Crystallography Open Database"}, "notes_on_the_results": {"notes": ["Band gap in G₀W₀, with spin–orbit coupling: 0.68 eV, indirect, from R to M. The least direct gap is 1.40 eV, at a point near k = (0.5, 0.5, 0.21). Here k is in the reciprocal axes of the conventional cell. Without the coupling the band gap is 0.76 eV. The steps and the error that follow are of that gap.", "In r²SCAN, G₀W₀'s two edge states lie 0.23 eV apart. With bare exact exchange in place of r²SCAN's exchange and correlation they would lie 7.0 eV apart, so screening takes back 6.2 eV. The quasiparticles' weights Z are 0.69 at the top and 0.76 at the bottom.", "Convergence: 256 k-points, with the screening and the empty bands cut off at 100 eV, give an unconverged 0.05 eV between the final edge states. Extrapolating the mesh, from 128 and 256 points, changes that by +0.04 eV. The DFT code's own correction for the incomplete basis, taken from two further runs on that finer mesh, one without it and one with it and with the program's own choice of bands and screening cutoff, changes those states' separation by +0.67 eV. The numerical error is about ±0.27 eV, mostly from the basis. That error's share from the basis isn't measured for this crystal, but is taken as 40% of the correction, and at least 0.25 eV.", "So narrow a gap in r²SCAN screens too strongly, and one step of GW from it is unreliable. The compact d levels of Cu converge very slowly with the basis in GW, so where they form a band edge, the gap rests on the DFT code's correction for that basis, and may be off by a few tenths of an eV."], "on_the_method": {"caveats": ["So narrow a gap in r²SCAN screens too strongly, and one step of GW from it is unreliable. The compact d levels of Cu converge very slowly with the basis in GW, so where they form a band edge, the gap rests on the DFT code's correction for that basis, and may be off by a few tenths of an eV.", "The numerical error is about ±0.27 eV, mostly from the basis. That error's share from the basis isn't measured for this crystal, but is taken as 40% of the correction, and at least 0.25 eV."], "uncertainty_of_the_calculation": {"band gap": "0.27 eV"}}}, "run_times": {"this_calculation": ["G₀W₀@r²SCAN quasiparticle energies with their ground state, 2 runs (4 atoms, 154 bands, 100 eV screening cutoff): 11 s (256 k-points) and 15 s (128 k-points) on 4 vCPUs.", "G₀W₀@r²SCAN quasiparticle energies without the basis correction, with their ground state (4 atoms, 256 k-points, 154 bands, 100 eV screening cutoff): 28 s on 4 vCPUs (Intel Xeon).", "G₀W₀@r²SCAN quasiparticle energies with the basis correction, with their ground state (4 atoms, 256 k-points, 125 bands, 100 eV screening cutoff): 33 s on 4 vCPUs (Intel Xeon).", "r²SCAN+SOC single point with band energies (4 atoms, 256 k-points, with a search for the band edges over many further k-points): 5 s on 4 vCPUs (AMD EPYC).", "Together these used 6.1 vCPU-minutes."]}}